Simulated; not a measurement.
{"formula": "SrMgCl4", "space_group": "I4_1/a", "property": "orbital make-up of the electronic states", "method": {"name": "r²SCAN+rVV10, with Löwdin's projections of the states", "program": "our DFT code", "known_error": "In our tests on 61 crystals, our DFT code and VASP agreed within 0.05 eV on a centre and 1 point on a share nine times in ten, but another choice of orbitals often changes a share by 10 to 60% of itself, and typically moves a centre by 0.1 eV, or by 0.3 for an early metal's d and 0.7 for a metal's p."}, "notes": ["Our DFT code projects the states on free atoms' orbitals, made orthogonal by Löwdin's method, and our own script averages over energy, so counts and shares are approximate.", "A shell's centre is the mean energy of the middle 80% of its filled states, over all its element's atoms, and its marks are the means around their 10% and 90% points. Its count includes its share of the bonds, so a formally empty shell has one too.", "Energies are from the valence-band top, and states are counted down to −17 eV. A shell may have gaps between its marks, so its centre is a mean and needn't be a level. Weight in a distant band can pull a mark far out, and the centre too.", "The shares of the highest filled and the lowest empty state are means over any states that are degenerate with them. Those within 0.3 eV can differ, since a flatter band nearby can outweigh that state.", "The empty d shell of Sr is projected on for the shares, and not for the counts.", "The d shell of Sr is wide enough to take in part of the neighbours' states, so its weight in the filled states can be too high.", "The remaining notes are on the crystal's structure and ground state.", "The gap of a halide in r²SCAN+rVV10 is typically 25 to 35% too narrow, by our tests."], "caution": "Some of these results are doubtful; see the notes after them.", "values": {"filled_shells": {"Cl 3p": {"electrons_per_atom": 5.8, "centre_eV": -1.3, "lower_mark_eV": -2.5, "upper_mark_eV": -0.3}}, "shares_within_0.3_eV_of_the_valence_band_top_percent": {"Cl 3p": 99, "Sr 4d": 1, "the rest": 1}, "shares_within_0.3_eV_of_the_conduction_band_bottom_percent": {"Cl 3p": 3, "the rest": 96}, "shares_of_the_highest_filled_state_percent": {"Cl 3p": 99}, "shares_of_the_lowest_empty_state_percent": {"Cl 3p": 1, "the rest": 99}}, "structure": {"origin_choice": 2, "cell": {"a": 6.585, "c": 14.195}, "sites": [["Sr", "4a", 0, 0.25, 0.125], ["Mg", "4b", 0, 0.25, 0.625], ["Cl", "16f", 0.1656, 0.0102, 0.2904]], "relaxed_in": "r²SCAN+rVV10", "starting_structure": "a calculated one, made by putting other elements into a structure from the Materials Project or the Crystallography Open Database and relaxing it with the learned potential PET-OMat"}, "ground_state": {"method": "r²SCAN+rVV10", "program": "our DFT code", "energy_above_hull_meV_per_atom": 32, "magnetic_order": "none"}, "notes_on_the_results": {"notes": ["The rest of the states lies in shells that aren't named, such as most elements' outer s, or in no orbital, as between the atoms. At the conduction-band bottom it is so large that the named shells are a poor description. Most metals' empty p shells aren't projected on, so their neighbours' counts and shares take in part of that weight."]}, "run_times": {"this_property": ["Our DFT code, r²SCAN+rVV10 single point with density of states, 2 runs (12 atoms, 5×5×5 k-mesh, 10×10×10 k-mesh for the density of states): 19 to 24 s each on 16 vCPUs (Intel Xeon).", "Of these, the runs added for the analysis of the shells (methods run: r²SCAN+rVV10) used 5.1 vCPU-minutes.", "Of these, the runs added for the analysis of the band edges (methods run: r²SCAN+rVV10) used 6.4 vCPU-minutes.", "A calculation may also rest on runs that weren't added for it."]}}